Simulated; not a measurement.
{"formula": "Ca3Cr2Si3O12", "space_group": "Ia-3d", "property": "refractive index and optical absorption", "method": {"name": "r²SCAN+U by independent particles, moved to HSE06's gap, without excitons, local fields, phonons or spin–orbit coupling", "program": "dft", "known_error": "We have no test on magnets, and in our tests on 54 other crystals with direct gaps over 1.2 eV, it missed the refractive index measured below the gap by 3% on average."}, "notes": ["In a magnet one shift for all transitions is crude, and those within an ion's own shell, which colour many such crystals, are missing.", "The onsets share the error of HSE06's gap. In our tests on 44 magnetic insulators of 3d metals, HSE06 missed the measured gap, mostly an edge of absorption, by 0.7 eV on average, and was usually too wide.", "The remaining notes are on the crystal's structure and ground state.", "In our tests on oxides, the gap in r²SCAN with a U missed measured ones by 0.5 eV on average, and was about as often too wide as too narrow.", "r²SCAN+U can choose the wrong magnetic order, or give one to a crystal that really has none."], "values": {"refractive_index_at_long_wavelengths": 1.8, "electronic_permittivity": 3.26, "refractive_index_at_589_nm": 1.83, "abbe_number": 52, "onset_of_direct_absorption_at_1_per_μm_eV": 5.44, "onset_above_band_gap_eV": 0.08, "onset_of_direct_absorption_at_10_per_μm_eV": 5.53, "direct_absorption_at_589_nm_per_μm": 0, "efficiency_of_an_ideal_solar_cell_0.5_μm_thick_by_direct_absorption_percent": 0.0}, "measured": ["The measured refractive index is 1.865 (Huckenholz and Knittel, Contributions to Mineralogy and Petrology, 1975).", "An index that is measured with visible or near-infrared light lies above its long-wavelength limit, and the more so the nearer the light is to the gap.", "Measured: refractive index 1.86 (uvarovite, at 589 nm, approximate).", "Measured: refractive index 1.86 (garnet (uvarovite), at 589 nm, pure synthetic).", "Measured: refractive index 1.865 (at 589 nm)."], "structure": {"cell": {"a": 12.008}, "sites": [["Ca", "24c", 0.125, 0, 0.25], ["Cr", "16a", 0, 0, 0], ["Si", "24d", 0.375, 0, 0.25], ["O", "96h", 0.0392, 0.0479, 0.6545]], "relaxed_in": "r²SCAN+U (U = 1 eV on Cr)", "starting_structure": "a measured one from the Crystallography Open Database"}, "ground_state": {"method": "r²SCAN+U", "program": "dft", "energy_above_hull_meV_per_atom": 0, "magnetic_order": "antiferromagnetic"}, "notes_on_the_results": {"notes": ["Every transition is moved up by 1.59 eV, which makes the least direct gap 5.36 eV, as in HSE06. That is also its band gap.", "The transition across r²SCAN+U's least direct gap, at H, is forbidden or nearly so: its Kane energy 2|p|²/m is under 0.01 eV. The first transition at that point whose mean Kane energy is 1 eV or more lies 1.47 eV higher.", "Up to 12 eV, the mean ε₂, smoothed, has peaks of 0.61 at 5.6 eV, 2.5 at 7.5 eV and 2.8 at 8.3 eV."]}, "run_times": {"this_property": ["HSE06 single point (80 atoms, 2×2×2 k-mesh, spin-polarised): 53 s on 32 vCPUs (Intel Xeon).", "r²SCAN+U single point with independent-particle optics, 2 runs (80 atoms, 4×4×4 k-mesh, spin-polarised): 2.6 min (1 k-point for the optics, 224 empty bands) and 47 min (302 empty bands) on 16 vCPUs (AMD EPYC).", "Together these used 14 vCPU-hours."]}}